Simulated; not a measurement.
{"formula": "FeSi2", "space_group": "P4/mmm", "property": "optical response and colour of a metal", "method": {"name": "r²SCAN", "program": "dft", "known_error": "In our tests on 21 metals, its reflectance near 633 nm missed the measured one by 4 percentage points in the median, but by 19 to 28 in copper, TiN and AuAl₂, and in an earlier test by 38 in VN."}, "notes": ["The spectrum is that of independent particles, without local fields or spin–orbit coupling. The free electrons' damping isn't calculated, but taken as 0.1 eV. The transitions between bands are smeared by 0.1 eV, and their lifetimes, which would smooth peaks and dips, are left out.", "A reflectance is a flat surface's at normal incidence, and the colour is that of its mirror reflection in daylight. They and ε are means over polarisations. The film is free-standing and has that mean ε, and the sunlight is AM1.5G. The sphere is far smaller than the wavelength, and a value for a range is a mean over photon energy.", "These are the figures of the magnetic order that is given, and can change much with that order. The plasma energy and colour can be far off if the moments are false.", "The lowest plasmon is taken as the first energy at which ε₁ rises through zero with an ε₂ under 2, or under 5 if that zero is sharp. The strongest peak of energy loss can lie far higher. Over 8 eV ε₁ often grazes zero, so the plasmon can be many eV wide, and another zero could have counted. Its energy hasn't been tested against measurement.", "The remaining notes are on the crystal's structure and ground state.", "A real form can lie above another if it is made at high pressure or temperature. DFT can also misrank two forms, as r²SCAN puts rutile above anatase, and hcp Co above bcc.", "r²SCAN puts the magnetic metals Cr, Fe and Co too low in energy beside many of their compounds, so one that has been made can seem unstable, most of all where that element is among its competing phases."], "caution": "The crystal's structure or ground state is in some doubt; see the notes after the results.", "values": {"unscreened_plasma_energy_of_free_electrons_eV": 2.77, "least_unscreened_plasma_energy_over_polarisations_eV": 2.6, "polarisation_of_plasmon_and_onset": "along c", "lowest_plasmon_eV": 21.4, "interband_onset_eV": null, "reflectance_percent": {"450 nm": 43, "550 nm": 45, "633 nm": 44, "650 nm": 44}, "permittivity_at_633_nm": {"ε1": 18, "ε2": 15}, "interband_ε2": {"0.5 eV": 23, "0.75 eV": 20, "1 eV": 11, "1.25 eV": 8.9, "1.5 eV": 7.9, "2 eV": 16, "3 eV": 12, "5 eV": 18}, "colour_CIELAB": {"L*": 73, "a*": -1, "b*": 2, "C*": 2}, "sunlight_absorbed_by_an_opaque_piece_percent": 57, "daylight_through_a_10_nm_film_percent": 26, "width_of_hyperbolic_range_eV": 0.0, "absorption_of_a_small_sphere_in_water_um2_per_um3": {"400 to 700 nm": 8.1, "700 to 1350 nm": 4.9}, "mean_interband_ε2_from_800_to_2500_nm": 14}, "structure": {"cell": {"a": 2.684, "c": 5.102}, "sites": [["Fe", "1a", 0, 0, 0], ["Si", "2h", 0.5, 0.5, 0.2708]], "relaxed_in": "r²SCAN", "starting_structure": "a calculated one from the Materials Project"}, "ground_state": {"method": "r²SCAN", "program": "dft", "energy_above_hull_meV_per_atom": 71, "magnetic_order": "ferromagnetic", "kind_of_order_is_decided_in_this_method": false}, "notes_on_the_results": {"notes": ["The DFT code found the electrons' ground state again for the spectrum, with its own PAW datasets, at the structure that an earlier build had relaxed. Its warning of lost_moment is only that some moments ended smaller than they began. We checked that they keep the ground state's order, and roughly its sizes. The spectrum's ε₁ includes, at each photon energy, the part from the empty bands above those that are summed, and from the atoms' cores where their datasets allow that.", "The free electrons' plasma energy is 2.77 eV (2.6 across c and 3.1 along c). The plasmon is given for light polarised along c, where the crystal conducts best. That polarisation's ε₁ first rises through zero at 1.12 eV, but with an ε₂ of 9.9 that is too damped to count as a plasmon. The lowest zero that is sharp, or has little loss, is the plasmon at 21.40 eV.", "Up to 8 eV, the mean ε₂ of the transitions between bands has local peaks of 17 at 2.2 eV, 18 at 4.9 eV and 22 at 5.9 eV. For light polarised along c, the ε₂ of the transitions between bands is already over 1 at 0.3 eV, the lowest energy that is looked at, so no onset is given. A clear window, in which it stays under 1 just above the plasmon, is looked for only where the plasmon lies under 5 eV.", "At 633 nm, by axis, ε is 21 + 20i across c and 11 + 5.5i along c. Depending on the polarisation, it reflects 50% across c and 32% along c, a contrast of 18 points.", "Between 0.5 and 5 eV, a small sphere of it in water absorbs with its most prominent peak at 3.69 eV, where its cross-section for each volume is 18 μm² per μm³ and ε is 5.5 + 9.5i for the polarisation that absorbs most. By 5 eV that cross-section has risen further, to 25. The sphere's plasmon needs ε₁ near −3.5 and a small ε₂.", "From 0.49 eV to 1.11 eV, ε₁ is negative for one polarisation and positive for another. But to count as hyperbolic it has to be larger in size than ε₂ in both, and no such range is 0.05 eV wide. Within that stretch it comes nearest at 0.88 eV, where ε is 7.3 + 15i across c and −7.3 + 18i along c.", "The remaining notes are on the crystal's structure and ground state.", "The crystal lies 71 meV per atom above another structure of this formula, a measured one (COD 2106045) in space group Cmce.", "The magnetic order is undecided, since the lowest states are too close to rank with confidence. DFT often gives a metal weak moments that the real one lacks, so this one's may not be real."]}, "run_times": {"this_property": ["r²SCAN single point with independent-particle optics (3 atoms, 6,400 k-points, 19 empty bands, k·p interpolation between 3,200 of the k-points, spin-polarised): 67 s on 16 vCPUs (Intel Xeon)."]}}